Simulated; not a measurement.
{"formula": "Rb2SrCdP2", "space_group": "Pmc2_1", "property": "refractive index and optical absorption", "method": {"name": "r²SCAN+rVV10 by independent particles, moved to HSE06's gap, without excitons, local fields, phonons or spin–orbit coupling", "program": "dft", "known_error": "In our tests on 54 crystals with direct gaps over 1.2 eV, it missed the refractive index measured below the gap by 3% on average, while Abbe numbers were about a quarter too high, and absorption near the edge was often only half the measured."}, "notes": ["The onsets share the error of HSE06's gap. In our tests on 150 semiconductors to which it gave 1 to 4 eV, HSE06 missed the measured gap by 0.3 eV on average, and was up to about 1 eV too narrow in ionic ones."], "caution": "Some of these results are doubtful; see the notes after them.", "values": {"refractive_index_at_long_wavelengths": 2.75, "electronic_permittivity": 7.55, "refractive_index_at_589_nm": 3.16, "refractive_index_at_589_nm_by_polarisation": {"along a": 3.18, "along b": 3.14, "along c": 3.16}, "birefringence_at_long_wavelengths": 0.068, "birefringence_at_589_nm": 0.047, "abbe_number": null, "onset_of_direct_absorption_at_1_per_μm_eV": 1.33, "onset_above_band_gap_eV": 0.06, "onset_of_direct_absorption_at_10_per_μm_eV": 2.49, "direct_absorption_at_589_nm_per_μm": 5.1, "efficiency_of_an_ideal_solar_cell_0.5_μm_thick_by_direct_absorption_percent": 30.1}, "structure": {"cell": {"a": 4.611, "b": 9.531, "c": 7.694}, "sites": [["Rb", "2a", 0, 0.1643, 0], ["Rb", "2b", 0.5, 0.0785, 0.3162], ["Sr", "2a", 0, 0.4515, 0.3424], ["Cd", "2b", 0.5, 0.3286, 0.6783], ["P", "2a", 0, 0.1988, 0.5866], ["P", "2b", 0.5, 0.4017, 0.0477]], "relaxed_in": "r²SCAN+rVV10", "starting_structure": "a calculated one from the Alexandria database"}, "ground_state": {"method": "r²SCAN+rVV10", "program": "dft", "energy_above_hull_meV_per_atom": 12, "magnetic_order": "none"}, "notes_on_the_results": {"notes": ["Every transition is moved up by 0.29 eV, which makes the least direct gap 1.26 eV, as in HSE06. That is also its band gap.", "The transition across r²SCAN+rVV10's least direct gap, at Γ, is allowed: its Kane energy 2|p|²/m is 2.54 eV, as a mean over polarisations (3.9 along a, 0.00 along b and 3.7 along c). That is summed over the 2 transitions within about 0.03 eV of the lowest.", "Some polarisation reaches 1 per μm at 1.30 eV, and at 1.54 eV all of them do, a spread of 0.24 eV. By axis, it is first reached at 1.30 eV along a, 1.54 eV along b and 1.30 eV along c.", "Up to 8 eV, the mean ε₂, smoothed by 0.1 eV, has peaks of 11 at 3.2 eV and 11 at 4.1 eV.", "Light of 589 nm lies above the direct gap, so the index there is the real part of a complex one, which we haven't tested and which can change fast with the wavelength. The mean index rises by 0.4306 from 656 to 486 nm, for an Abbe number of 5.0, which doesn't count, since the crystal absorbs at or near those wavelengths.", "Sunlight (AM1.5G) offers 36.9 mA/cm² above the band gap of 1.26 eV, of which a film 500 nm thick on a mirror, with no reflection at its front, absorbs 33.8. With only the radiative loss of a perfect absorber with that gap, a film's efficiency would be 30.1%.", "The remaining notes are on the crystal's structure and ground state.", "At its size, the gap in r²SCAN+rVV10 is typically 20 to 40% too narrow, by our tests, and can be under half the real one."]}, "run_times": {"this_property": ["HSE06 single point with band energies (12 atoms, 54 k-points, bands at 4 k-points): 40 s on 16 vCPUs (Intel Xeon).", "r²SCAN+rVV10 single point with independent-particle optics (12 atoms, 96 k-points, 48-point k-mesh for the optics, 129 bands, k·p interpolation between the k-points): 1.9 min on 4 vCPUs (Intel Xeon).", "r²SCAN+rVV10 single point with independent-particle optics (12 atoms, 96 k-points, 1 k-point for the optics, 29 empty bands): 75 s on 4 vCPUs (Intel Xeon).", "Together these used 23 vCPU-minutes."]}}